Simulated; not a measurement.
{"formula": "AgHf4N3", "space_group": "R-3m", "property": "optical response and colour of a metal", "method": {"name": "r²SCAN", "program": "dft", "known_error": "In our tests on 21 metals, its reflectance near 633 nm missed the measured one by 4 percentage points in the median, but by 19 to 28 in copper, TiN and AuAl₂, and in an earlier test by 38 in VN."}, "notes": ["The spectrum is that of independent particles, without local fields or spin–orbit coupling. The free electrons' damping isn't calculated, but taken as 0.1 eV. The transitions between bands are smeared by 0.1 eV, and their lifetimes, which would smooth peaks and dips, are left out.", "A reflectance is a flat surface's at normal incidence, and the colour is that of its mirror reflection in daylight. They and ε are means over polarisations. The film is free-standing and has that mean ε, and the sunlight is AM1.5G. The sphere is far smaller than the wavelength, and a value for a range is a mean over photon energy. The dip is the lowest clear local minimum from 390 to 750 nm, and its place is only rough.", "The lowest plasmon is taken as the first energy at which ε₁ rises through zero with an ε₂ under 2, or under 5 if that zero is sharp. The strongest peak of energy loss can lie far higher. Over 8 eV ε₁ often grazes zero, so the plasmon can be many eV wide, and another zero could have counted. Its energy hasn't been tested against measurement."], "values": {"unscreened_plasma_energy_of_free_electrons_eV": 2.68, "least_unscreened_plasma_energy_over_polarisations_eV": 2.15, "polarisation_of_plasmon_and_onset": "across c", "lowest_plasmon_eV": 14.42, "interband_onset_eV": null, "reflectance_percent": {"450 nm": 66, "550 nm": 61, "633 nm": 67, "650 nm": 67}, "permittivity_at_633_nm": {"ε1": -10, "ε2": 19}, "dip_in_reflectance": {"wavelength_nm": 510, "reflectance_percent": 58}, "interband_ε2": {"0.5 eV": 80, "0.75 eV": 102, "1 eV": 59, "1.25 eV": 33, "1.5 eV": 26, "2 eV": 17, "3 eV": 5.2, "5 eV": 4.7}, "plasmonic_quality_−ε1/ε2_at_633_nm": 0.56, "colour_CIELAB": {"L*": 83, "a*": 6, "b*": -2, "C*": 6}, "sunlight_absorbed_by_an_opaque_piece_percent": 34, "daylight_through_a_10_nm_film_percent": 28, "width_of_hyperbolic_range_eV": 0.0, "absorption_of_a_small_sphere_in_water_um2_per_um3": {"400 to 700 nm": 22, "700 to 1350 nm": 4.1}, "mean_interband_ε2_from_800_to_2500_nm": 59}, "structure": {"cell": {"a": 3.203, "c": 37.303}, "sites": [["Ag", "3a", 0, 0, 0], ["Hf", "6c", 0, 0, 0.1304], ["Hf", "6c", 0, 0, 0.3961], ["N", "3b", 0, 0, 0.5], ["N", "6c", 0, 0, 0.236]], "relaxed_in": "r²SCAN", "starting_structure": "a calculated one, made by putting other elements into a structure from the Materials Project or the Crystallography Open Database and relaxing it with the learned potential PET-OMat"}, "ground_state": {"method": "r²SCAN", "program": "dft", "energy_above_hull_meV_per_atom": 70, "magnetic_order": "none"}, "notes_on_the_results": {"notes": ["The free electrons' plasma energy is 2.68 eV (2.9 across c and 2.1 along c). The plasmon is given for light polarised across c, where the crystal conducts best. That polarisation's ε₁ first rises through zero at 0.26 eV, but with an ε₂ of 116 that is too damped to count as a plasmon. The lowest zero that is sharp, or has little loss, is the plasmon at 14.42 eV.", "Up to 8 eV, the mean ε₂ of the transitions between bands has a local peak of 105 at 0.7 eV. For light polarised across c, the ε₂ of the transitions between bands is already over 1 at 0.3 eV, the lowest energy that is looked at, so no onset is given. A clear window, in which it stays under 1 just above the plasmon, is looked for only where the plasmon lies under 5 eV.", "At 633 nm, by axis, ε is −15 + 16i across c and −1.5 + 23i along c. Depending on the polarisation, it reflects 72% across c and 57% along c, a contrast of 14 points by the unrounded values.", "Between 0.5 and 5 eV, a small sphere of it in water absorbs with its most prominent peak at 3.37 eV, where its cross-section for each volume is 83 μm² per μm³ and ε is −3.6 + 3.5i for the polarisation that absorbs most. The sphere's plasmon needs ε₁ near −3.5 and a small ε₂.", "From 0.76 eV to 1.85 eV, ε₁ is negative for one polarisation and positive for another, and that is the widest of several such stretches. But to count as hyperbolic it has to be larger in size than ε₂ in both, and no such range is 0.05 eV wide. Within that stretch it comes nearest at 0.96 eV, where ε is −31 + 74i across c and 7.0 + 42i along c."]}, "run_times": {"this_property": ["r²SCAN single point with independent-particle optics (8 atoms, 675 k-points, 125 bands, k·p interpolation between the k-points): 74 s on 4 vCPUs (AMD EPYC)."]}}